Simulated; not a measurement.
{"formula": "LiTlNpCl6", "space_group": "P-31c", "property": "relaxed structure and formation energy", "method": {"name": "r²SCAN+U (U = 1 eV on Np)", "program": "dft", "known_error": "On 18 oxides and halides of Np and Pu in our tests, each left out of the fit of its elements' energies, it missed measured formation enthalpies by 0.04 eV per atom on average, but, partly against estimated enthalpies, it put some halides 0.05 to 0.27 too low."}, "notes": ["A learned potential took the relaxation's first steps, and DFT finished it. No distortion of lower symmetry was looked for, except any that an order of spins or orbitals brings, so the crystal may be unstable against one.", "The values with spin–orbit coupling rest on a further run, with no atom moved and the spins started along c. All the others leave it out.", "The hull is built from a list of measured and predicted phases of these elements, in the same method. Most of those were relaxed by a learned potential and then loosely by DFT, which in a few left the potential's cell as it was.", "The energies of the metals with a U, and of O₂, F₂ and Cl₂, each have a shift that is fitted to measured formation enthalpies.", "In our tests on halides, partly against estimated enthalpies, the method favoured trivalent Np too much, by up to 0.25 eV per atom, which bears on the energy above the hull.", "The formation energy is relative to bcc Li, hcp Tl, Np's fitted energy and Cl₂'s fitted energy.", "Our list of phases has no other structure of this formula, so none was compared.", "The moments on neptunium are the spins alone, without the orbital moment, which opposes the spin and is usually as large or larger. The real moments on neptunium, and their order, may be quite different, or they may vanish.", "Neptunium has no stable isotope, so this crystal is radioactive.", "The formation energy isn't corrected for spin–orbit coupling.", "In our tests on NpO₂ and PuO₂, the gap in r²SCAN+U was 0.9 to 1.4 eV too narrow (against the measured gaps in McCleskey et al., J. Appl. Phys. 113, 013515, 2013).", "With spin–orbit coupling a gap in r²SCAN+U is usually too narrow, so it needn't be nearer the real one than the gap without.", "r²SCAN+U can choose the wrong magnetic order, or give one to a crystal that really has none."], "caution": "Some of these results are doubtful; see the notes after them.", "values": {"formation_energy_eV_per_atom": -1.906, "energy_above_hull_meV_per_atom": 1, "band_gap_eV": 2.24, "gap_is_direct": true, "least_direct_gap_eV": 2.24, "density_g_per_cm3": 3.96, "volume_Å3_per_atom": 30.82, "magnetic_order": "ferromagnetic", "kind_of_order_is_decided_in_this_method": false, "net_moment_μB_per_formula_unit": 3.0, "band_gap_with_spin_orbit_eV": 2.11, "dimensions_of_bonding": 3, "is_polar": false, "nearest_neighbours_Å": {"Li–Cl": 2.6, "Np–Cl": 2.62, "Tl–Cl": 3.2}, "neighbours": {"Li": "6 Cl at 2.60 Å [LiCl₆ octahedron, angles 84 to 95°]", "Tl": "6 Cl at 3.20 Å [TlCl₆ octahedron, angles 84 to 96°]", "Np": "6 Cl at 2.62 Å [NpCl₆ octahedron, angles 83 to 95°]", "Cl": "1 Li at 2.60 Å, 1 Np at 2.62 Å and 1 Tl at 3.20 Å"}, "shortest_distances_of_other_pairs_Å": {"Li–Np": 3.89}, "lowest_mixture_of_other_formulas": [{"formula": "Li2NpCl6", "space_group": "P-31m", "share_of_atoms": 0.5, "formation_energy_eV_per_atom": -2.072, "structure_is_by_analogy": true}, {"formula": "Tl2NpCl6", "space_group": "P2_1/c", "share_of_atoms": 0.5, "formation_energy_eV_per_atom": -1.741, "structure_is_from": "Alexandria"}], "energy_above_that_mixture_meV_per_atom": 1}, "structure": {"cell": {"a": 6.742, "c": 14.094}, "sites": [["Li", "2c", "1/3", "2/3", 0.25], ["Tl", "2b", 0, 0, 0], ["Np", "2d", "2/3", "1/3", 0.25], ["Cl", "12i", -0.0027, 0.3649, 0.6448]], "relaxed_in": "r²SCAN+U (U = 1 eV on Np)", "before_relaxation": {"source": "a calculated one from the Alexandria database", "space_group": "P-31c", "cell": {"a": 6.814, "c": 14.193}, "sites": [["Li", "2c", "1/3", "2/3", 0.25], ["Tl", "2b", 0, 0, 0], ["Np", "2d", "2/3", "1/3", 0.25], ["Cl", "12i", 0.0002, 0.3687, 0.6454]]}}, "notes_on_the_results": {"notes": ["The lowest orders that were compared lie within 1 meV per magnetic atom of each other, so in this method the crystal would order only below about 10 K, if at all, unless other pairs of spins couple more strongly.", "Through its 6 Cl, Li shares edges with 3 Np, and corners with 6 Tl. Through its 6 Cl, Tl shares corners with 6 Li and 6 Np. Through its 6 Cl, Np shares edges with 3 Li, and corners with 6 Tl.", "The magnetic order is undecided, since the lowest states are too close to rank with confidence.", "The gap depends on the order: in r²SCAN+U and on the same k-points, another state, with opposed spins and no net moment, has a gap that is 0.06 eV wider.", "Occupations of the f shells' natural orbitals, out of 1 for each spin, with U = 1 eV on Np: Np, majority 1.00 × 3, 0.15, 0.14 × 2, 0.00 and minority 0.10, 0.09 × 2, 0.03 × 3, 0.00. These 5f orbitals are found without spin–orbit coupling, which would mix them, so the real states are combinations of them.", "The electrons with a U may settle in several states, and this is the lowest that a search found in this cell.", "The band gap is direct, at a point near k = (0.33, 0.33, 0.44). Both edges of the gap belong to the majority spin. The conduction bands are as low at M, to within 0.01 eV. Here k is in the reciprocal axes of the conventional cell."]}, "run_times": {"relaxation_and_ground_state": ["The learned potential PET-OMat, first guess at the structure, which DFT may not use (18 atoms): 11 s on 4 vCPUs (AMD EPYC).", "r²SCAN+U single point, 7 runs (18 atoms): from 33 s (12 k-points, spin-polarised, light settings) to 1.9 min (32 k-points, spin-polarised) on 4 vCPUs (Intel Xeon), summing to 7.3 min.", "r²SCAN+U single point, 4 runs (36 atoms, 16 k-points, spin-polarised, light settings): 28 to 61 s each on 16 vCPUs (Intel Xeon), summing to 3.4 min.", "r²SCAN+U search for the lowest filling of the orbitals, 2 runs (18 atoms, 9 k-points, spin-polarised, light settings): 25 to 32 s each on 4 vCPUs (Intel Xeon).", "r²SCAN+U relaxation, 3 runs (18 atoms, spin-polarised): from 32 s to 81 s (both of those: 75 k-points, 2 steps) on 16 vCPUs, summing to 3.1 min.", "r²SCAN+U single point with band energies, 3 runs (18 atoms, spin-polarised): from 20 s (75 k-points, bands at 13 k-points) to 64 s (75 k-points, bands at 30 k-points) on 16 vCPUs, summing to 1.9 min.", "r²SCAN+U+SOC single point with band energies, 2 runs (18 atoms, 12 k-points): 2.0 min (bands at 10 k-points) and 13 min (with a search for the band edges over many further k-points) on 16 vCPUs (Intel Xeon).", "Together these used 6.8 vCPU-hours."]}}